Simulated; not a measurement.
{"title": "Ir dissolved in WSi₂", "series": ["Guests in WSi₂, between the sites", "Guests in WSi₂, on the Si site", "Guests in WSi₂, on the W site", "Ir in silicides, between the sites", "Ir in silicides, on a metal's site", "Ir in silicides, on a non-metal's site"], "method": "Plane-wave PAW DFT in our DFT code, in a neutral periodic cell of the ideal crystal, of fixed size, at 0 K, with no zero-point energy or spin–orbit coupling. The learned potential PET-OMat-S 1.0 proposed starting structures, and gives none of the values. r²SCAN relaxed them with quicker settings: a 2×2×2 k-mesh, a smearing of 0.2 eV, coarser grids, larger cores for a host's late metals, and plane waves that fade out around 390 eV. r²SCAN's energies are single points at those structures, on a 5×5×5 mesh (interpolated from a coarser one) with that cutoff at 570 eV and a search for lower electronic and magnetic states, and are extrapolated from a smearing of 0.1 eV to none. PBEsol, RPBE and optB86b-vdW gave single points on the coarse mesh, with spin only where r²SCAN has moments and with those structures stretched to each one's own lattice, and take r²SCAN's correction for the mesh.", "definitions": "A solution energy is that of putting one guest atom in the crystal, and is positive where that costs energy. The guest comes from face-centred cubic Ir. A removed host atom goes to a reservoir at either of two limits. Each is where the host meets that pure element (body-centred cubic W; diamond-cubic Si) or, if that comes first, where the other element's vacancies cost nothing. Each method has its own limits, which are named as in r²SCAN. These are outer bounds, which ignore antisites, the host's other compounds and any that the guest would form. A relaxation volume is by how much the defect would swell the crystal at a fixed shape (which the bulk modulus also assumes), from the cell's pressure. The strain energy is roughly what that swelling would take off the solution energy, and hasn't been taken off. A route's highest saddle includes the making of any vacancy, and so is its activation energy in equilibrium, along its easiest direction. Routes and sites that aren't listed aren't compared, and may be lower.", "known_errors": "These solution energies haven't been checked against measurements. Interstitials' barriers in compounds haven't been checked against measurements. In compounds, activation energies were on average 51% off the measured ones, and 9 of 10 were too high. That misses our mark for the values. In tests, a final mesh 1.6 times as dense moved 9 solution energies by 0.03 eV on average (0.9% of their size, and 0.06 eV at most). Cells of twice the size moved 15 solution energies by 0.05 eV on average (1.4% of their size, and 0.19 eV at most). VASP in our DFT code's place moved 9 solution energies by 0.01 eV on average (0.3% of their size, and 0.03 eV at most).", "doubts": ["Some of these results are doubtful; see the notes after them."], "host": {"name": "WSi₂", "structure": "tetragonal MoSi₂ type", "space_group": "I4/mmm (139)", "r²SCAN lattice constants, Å": [3.212, 3.212, 7.804], "r²SCAN bulk modulus, GPa": 234, "supercell": "192 sites, at least 15.03 Å from their images", "formation energy, eV per atom": {"r²SCAN": -0.31, "PBEsol": -0.45, "RPBE": -0.3, "optB86b-vdW": -0.31}, "r²SCAN mean Bader charges, e": {"W": 0.1, "Si": -0.05}, "r²SCAN chemical potentials, in eV from the pure elements'": {"W-rich": {"W": 0.0, "Si": -0.47}, "Si-rich": {"W": -0.93, "Si": 0.0}}}, "sites": {"on the W site": {"solution energy, eV": {"against pure W": {"r²SCAN": 1.2, "PBEsol": 1.22, "RPBE": 1.12, "optB86b-vdW": 1.17}, "W-rich": {"r²SCAN": 1.2, "PBEsol": 1.22, "RPBE": 1.12, "optB86b-vdW": 1.17}, "Si-rich": {"r²SCAN": 0.26, "PBEsol": -0.12, "RPBE": 0.21, "optB86b-vdW": 0.24}}, "agreement": "r²SCAN, PBEsol, RPBE and optB86b-vdW put its value against pure W from 1.12 to 1.22 eV, a spread of 8% of r²SCAN's value.", "in r²SCAN": {"guest's nearest atoms' distances, Å": {"Si": [2.64, 2.64, 2.65, 2.65, 2.65, 2.65, 2.65, 2.65, 2.65, 2.65], "W": [3.2, 3.2, 3.2, 3.2]}, "guest's Bader charge, e": -1.24, "guest's Bader volume, Å³": 18.9, "guest's moment, μB": 0.0, "relaxation volume, Å³": -0.4, "those distances in the perfect crystal, Å": {"Si": [2.61, 2.61, 2.61, 2.61, 2.61, 2.61, 2.61, 2.61, 2.61, 2.61], "W": [3.21, 3.21, 3.21, 3.21]}, "guest's distance from the site, Å": 0.0, "largest move of a host atom, Å": 0.04, "strain energy of the fixed cell, eV": 0.0, "atoms around the guest (x y z from it, Å)": "Si 0.00 0.00 2.64; Si 0.00 0.00 -2.64; Si -1.63 -1.63 1.30; Si -1.63 -1.63 -1.30; Si 1.63 -1.63 1.30; Si -1.63 1.63 1.30; Si 1.63 -1.63 -1.30; Si -1.63 1.63 -1.30; Si 1.63 1.63 1.30; Si 1.63 1.63 -1.30; W -3.20 0.00 0.00; W 0.00 -3.20 0.00; W 0.00 3.20 0.00; W 3.20 0.00 0.00"}}, "on the Si site": {"solution energy, eV": {"against pure Si": {"r²SCAN": 2.75, "PBEsol": 2.76, "RPBE": 2.38, "optB86b-vdW": 2.5}, "W-rich": {"r²SCAN": 2.28, "PBEsol": 2.09, "RPBE": 1.92, "optB86b-vdW": 2.04}, "Si-rich": {"r²SCAN": 2.75, "PBEsol": 2.76, "RPBE": 2.38, "optB86b-vdW": 2.5}}, "agreement": "r²SCAN, PBEsol, RPBE and optB86b-vdW put its value against pure Si from 2.38 to 2.76 eV, a spread of 14% of r²SCAN's value.", "in r²SCAN": {"guest's nearest atoms' distances, Å": {"Si": [2.48, 2.48, 2.48, 2.48, 2.62, 3.19, 3.19, 3.19, 3.19], "W": [2.63, 2.75, 2.75, 2.75, 2.75]}, "guest's Bader charge, e": -1.33, "guest's Bader volume, Å³": 17.3, "guest's moment, μB": 0.0, "relaxation volume, Å³": 5.9, "those distances in the perfect crystal, Å": {"Si": [2.58, 2.63, 2.63, 2.63, 2.63, 3.21, 3.21, 3.21, 3.21], "W": [2.61, 2.61, 2.61, 2.61, 2.61]}, "guest's distance from the site, Å": 0.14, "largest move of a host atom, Å": 0.15, "strain energy of the fixed cell, eV": 0.01, "atoms around the guest (x y z from it, Å)": "Si 1.54 -1.54 -1.17; Si -1.54 1.54 -1.17; Si 1.54 1.54 -1.17; Si -1.54 -1.54 -1.17; Si 0.00 0.00 2.62; W 0.00 0.00 -2.63; W 1.65 1.65 1.46; W -1.65 -1.65 1.46; W 1.65 -1.65 1.46; W -1.65 1.65 1.46; Si 3.19 0.00 0.14; Si 0.00 3.19 0.14; Si 0.00 -3.19 0.14; Si -3.19 0.00 0.14"}}, "added, as an interstitial": {"solution energy, eV": {"r²SCAN": 4.49, "PBEsol": 4.51, "RPBE": 4.06, "optB86b-vdW": 4.13}, "agreement": "r²SCAN, PBEsol, RPBE and optB86b-vdW put it from 4.06 to 4.51 eV, a spread of 10% of r²SCAN's value.", "in r²SCAN": {"form": "The guest lies off the sites, 1.74 Å from the nearest.", "guest's nearest atoms' distances, Å": {"Si": [2.17, 2.17, 2.17, 2.17], "W": [2.67, 2.67, 2.67, 2.68]}, "guest's Bader charge, e": -3.28, "guest's Bader volume, Å³": 21.3, "guest's moment, μB": 0.0, "relaxation volume, Å³": 28.0, "atoms around the guest (x y z from it, Å)": "Si -2.06 0.00 0.69; Si 2.06 0.00 0.69; Si 0.00 2.06 -0.68; Si 0.00 -2.06 -0.68; W 1.72 0.00 -2.05; W -1.72 0.00 -2.05; W 0.00 -1.72 2.05; W 0.00 1.72 2.05", "strain energy of the fixed cell, eV": 0.22}}}, "compared": {"W-rich": {"lowest of these sites": {"r²SCAN": "W site", "PBEsol": "W site", "RPBE": "W site", "optB86b-vdW": "W site"}, "each route's highest saddle over the guest on its lowest site, eV": {"as an interstitial": {"r²SCAN": 6.93, "PBEsol": 6.83, "RPBE": 6.37, "optB86b-vdW": 6.4}, "by W vacancies": {"r²SCAN": 9.73, "PBEsol": 9.48, "RPBE": 8.77, "optB86b-vdW": 8.92}, "by Si vacancies": {"r²SCAN": 2.98, "PBEsol": 2.84, "RPBE": 2.46, "optB86b-vdW": 2.63}}, "lowest of these routes": {"r²SCAN": "by Si vacancies", "PBEsol": "by Si vacancies", "RPBE": "by Si vacancies", "optB86b-vdW": "by Si vacancies"}}, "Si-rich": {"lowest of these sites": {"r²SCAN": "W site", "PBEsol": "W site", "RPBE": "W site", "optB86b-vdW": "W site"}, "each route's highest saddle over the guest on its lowest site, eV": {"as an interstitial": {"r²SCAN": 7.87, "PBEsol": 8.17, "RPBE": 7.28, "optB86b-vdW": 7.32}, "by W vacancies": {"r²SCAN": 8.8, "PBEsol": 8.14, "RPBE": 7.86, "optB86b-vdW": 8.0}, "by Si vacancies": {"r²SCAN": 4.85, "PBEsol": 5.52, "RPBE": 4.28, "optB86b-vdW": 4.47}}, "lowest of these routes": {"r²SCAN": "by Si vacancies", "PBEsol": "by Si vacancies", "RPBE": "by Si vacancies", "optB86b-vdW": "by Si vacancies"}}}, "notes_on_the_results": {"doubts": ["The route as an interstitial has doubts, which its own record lists.", "The route by W vacancies has doubts, which its own record lists.", "The route by Si vacancies has doubts, which its own record lists."]}, "run_times": ["r²SCAN relaxation of the perfect supercell, in our DFT code (192 atoms): 130 s on 16 vCPUs (AMD EPYC).", "r²SCAN single points at the full cutoff, on the fine mesh with a search for lower electronic states, and on the coarse mesh, in our DFT code, 6 runs (192 to 193 atoms): 959 to 2,936 s each on 32 vCPUs (AMD EPYC, Intel Xeon).", "single points in PBEsol, RPBE, optB86b-vdW, in our DFT code, 4 runs (192 to 193 atoms): 429 to 2,567 s each on 8 vCPUs (AMD EPYC, AMD EPYC 9755, Intel Xeon).", "relaxations of a reference crystal or molecule in each functional, in our DFT code, 8 runs (1 to 8 atoms): 8 to 91 s each on 8 vCPUs (AMD EPYC).", "a search for single sites' forms with the learned potential PET-OMat-S 1.0, which only proposes structures, 2 runs (192 atoms): 83 to 99 s each on 4 vCPUs (Intel Xeon).", "r²SCAN relaxations of one site, in our DFT code, 2 runs (192 atoms): 449 to 506 s each on 8 vCPUs (AMD EPYC).", "a search for forms and paths with the learned potential PET-OMat-S 1.0, which only proposes structures (193 atoms): 561 s on 8 vCPUs (Intel Xeon).", "a stretch of the search for the lowest path, which is many r²SCAN relaxations and elastic bands, in our DFT code, 11 runs (193 atoms): 3 to 3,647 s each on 16 vCPUs (AMD EPYC, Intel Xeon).", "a search for forms and paths with the learned potential PET-MAD-S 1.6, which only proposes structures (193 atoms): 1,555 s on 8 vCPUs (Intel Xeon).", "r²SCAN single points at the full cutoff, on the fine mesh with a search for lower electronic states, and on the coarse mesh, in our DFT code, 2 runs (193 atoms): 63 to 68 s each on one H100."]}